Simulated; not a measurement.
{"formula": "CaLaGa3S7", "space_group": "P2_1", "property": "point defect", "of": {"defect": "Y on Ca's site"}, "method": {"name": "HSE06 supercell at one k-point, with the atoms held where r²SCAN left them after a search in PBEsol, and corrected for its size", "program": "VASP 6.6.1, with our DFT code for the band gap and the permittivities, and pydefect 0.10.1 for the correction"}, "notes": ["Charges from +1 to −1 were calculated, in a supercell of 48 atoms whose images lie 11.4 Å apart. There, at one mean-value k-point, away from Γ, VASP relaxed eleven defect structures with PBEsol, and then, with r²SCAN, the best at each charge that the defect held. A relaxation stops, often at its first step in the second functional, once it is predicted to gain under 4 meV more in the first or 8 meV in the second, and that gain is counted. One that runs out of steps may have up to 50 meV left. The size correction (after Kumagai and Oba) uses a static permittivity of 10.6 to 15.1 by axis.", "This Y has its usual valence at a charge of +1, so at −1 the last electrons may be trapped on the host's atoms beside it. Only the nearest neighbours are listed, so longer bonds may be left out.", "The remaining notes are on the crystal's structure and ground state.", "The gap in r²SCAN is typically 20 to 30% too narrow, by our tests."], "caution": "Some of these results are doubtful; see the notes after them.", "values": {"host_band_gap_eV": 3.33, "stable_charges": [1, -1], "transition_levels": [{"charges": "+1/-1", "above_valence_band_eV": 2.82, "below_conduction_band_eV": 0.51}]}, "structure": {"cell": {"a": 6.238, "b": 9.572, "c": 9.63, "beta": 88.98}, "sites": [["Ca", "2a", 0.0386, 0, 0.4218], ["La", "2a", -0.0022, 0.2984, 0.1021], ["Ga", "2a", 0.4534, 0.4969, 0.8986], ["Ga", "2a", 0.4632, 0.7924, 0.5996], ["Ga", "2a", 0.5077, 0.1473, 0.7578], ["S", "2a", 0.184, 0.292, 0.3908], ["S", "2a", 0.1927, 0.0032, 0.1079], ["S", "2a", 0.276, 0.9823, 0.683], ["S", "2a", 0.2497, 0.5739, 0.0856], ["S", "2a", 0.2729, 0.2959, 0.8565], ["S", "2a", 0.2773, 0.7439, 0.4042], ["S", "2a", 0.2954, 0.623, 0.7284]], "relaxed_in": "r²SCAN", "starting_structure": "a calculated one from the Materials Project"}, "ground_state": {"method": "r²SCAN", "program": "our DFT code", "energy_above_hull_meV_per_atom": 13, "magnetic_order": "none"}, "notes_on_the_results": {"notes": ["VASP then ran HSE06 on four of the defect's structures and on the perfect cell, with the atoms held. Those are the states that were stable in r²SCAN or might become so, and the hybrid hasn't tested any other charge. The valence-band top is the perfect cell's highest level, moved by r²SCAN's step from its k-point to the true top, and the gap of 3.3 eV is HSE06's by our DFT code.", "As the Fermi level rises through the gap, the defect's charge goes from +1 to −1. (+1/−1) lies 2.82 eV above the valence-band top and 0.51 eV below the conduction-band bottom. It takes more than one electron at once (negative U), and there the charge 0 lies 0.39 eV higher.", "Counting from the valence-band top, the study from r²SCAN's energies, in the same gap, has (+1/−1) at 2.72 eV.", "At a charge of +1, it has 7 S at 2.77 to 3.36 Å, where Ca had 7 S at 2.82 to 3.47 Å. At a charge of −1, it has 6 S at 2.68 to 2.97 Å, where Ca had 6 S at 2.82 to 3.16 Å, and one Ga atom has moved 0.8 Å off its site.", "Much of the conduction-band bottom lies on La, whose 4f levels r²SCAN misplaces, so the defect's levels are less sure than usual. At a charge of −1 the extra electrons spread widely from each of the search's usual starting structures that settled in PBEsol, whose conduction band lies too low. So four distorted starting structures were relaxed again at a k-point where that band lies 0.11 eV higher. The lowest structure that kept those electrons localised was relaxed in r²SCAN at the usual k-point, and kept them there too.", "HSE06 often makes so wide a gap too narrow, by a few tenths of an eV or, in the widest, by over 2 eV, so levels may lie further from one edge or both than is given, and one just inside the true gap may be missed."], "on_the_method": {"known_error": "Twenty donors' levels were 0.13 eV from measured ones on average, but the eight deeper than 0.1 eV were 0.3 off and the worst 1.2."}}, "run_times": {"this_property": ["Our DFT code, r²SCAN single point (24 atoms, 16 k-points): 17 s on 4 vCPUs (AMD EPYC).", "Our DFT code, HSE06 single point (24 atoms, 16 k-points): 99 s on 32 vCPUs (AMD EPYC).", "Our DFT code, r²SCAN single point with band energies (24 atoms, 45 k-points, bands at 4 k-points): 13 s on 16 vCPUs (AMD EPYC).", "Our DFT code, r²SCAN DFPT Γ-point phonons, permittivity and Born charges with their ground state (24 atoms, 24 k-points, further k-points of its own for the field's response): 3.7 min on 16 vCPUs (AMD EPYC).", "pydefect, finite-size charge corrections, 21 runs: 2 s each on 4 vCPUs, summing to 42 s.", "Its runs, timed or not, include those on the perfect crystal, and the semilocal search for the defect's structures."]}}